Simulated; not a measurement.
{"series": "Scattering at the faces of Rh (fcc), with one adsorbed Ti in the cell", "what_changes": "the face", "about": "These values are gathered from the members' own records, and the series may have further members that aren't given here. A pair of members is compared in the methods that have both. The methods disagree on it if two put it in opposite orders, each by more than any stated margin, and it's otherwise too close to tell if one is within that margin. Signs are counted likewise. A percentage is null where the mean size is within the margin. Agreement between methods doesn't show that they're right.", "quantities": [{"quantity": "the defect's cross-section, in Å²", "methods_and_checks": ["Plane-wave PAW DFT in the DFT code gave the probabilities with which the face reflects each Bloch state at the Fermi level of a half-infinite crystal into each other one. Boltzmann's equation then gave what that costs a current along the face, with the crystal's own band velocities and one mean free path for all states. Nothing is fitted. Structures were relaxed in r²SCAN (with rVV10 under a sheet), in cells about 1 nm wide, but for steps and ordered layers. A learned potential first relaxed any defects and roughness, and annealed or melted any cover that was laid at random, which may have ordered. All methods share those structures. Faces and their endings were chosen by their geometry, and not by their energies. drift_lost is 0 for a face that keeps every electron's velocity along it, and 1 for a diffuse one, and it passes 1 where electrons are turned back. One minus it is the specularity that gives a thick film the same resistivity under Fuchs' boundary condition on this crystal's own Fermi surface. That isn't the one that the free-electron formula would fit, nor the share that keeps its wavevector. The added resistivity times the thickness is for one such face on a film that is much thicker than the mean free path, and doesn't depend on that path. Both are means over the current's directions in the face, unless one is named. A point defect's cross-section is the rise in drift_lost over the flat bare face's, times the area for each defect. The atoms are frozen. Left out are roughness on scales beyond the cell, any conduction by surface states or by a covering layer itself, collisions while an electron lingers at the face, and a thin film's own quantised bands. This method missed its lab check. The main method differed from 14 measured rises in resistivity of thin single-crystal films, of 6 elemental metals, by a factor of 1.8 on average (all too low), with a guessed roughness or cover and the other face diffuse. In the one magnet it was over fourfold too low. It differed from 12 measured effects of covering or roughening a face by a factor of 2.0 on average, and on differences between one metal's covers did hardly better than predicting none. Nearly all of those measurements are from one laboratory. No compound has a firm check. Earlier calculations of scattering at faces missed too. For adsorbates in eight small cells, a cutoff of 570 eV, a thicker slab and a denser self-consistent mesh each moved drift_lost by at most 1.5%, four times the summed k-points by at most 3% (but one bare face's by 7%), and a deeper and finer relaxation by at most 6%. Cells 1.5 times as wide moved it by at most 3% for four rough faces and by +13% for an oxidised one, and raised four lone adsorbates' cross-sections by 0 to 23%. A smearing of 0.2 eV can itself change a face's reflections. Quantum wave packets, in tight-binding models fitted to DFT, were run on wide unrelaxed films 4 to 10 nm thick, with a lifetime of 15 fs. Their rise over the bulk's resistivity was the following multiple of this model's for the same finite film: 1.07 to 1.4 for rough Cu(111) and Cu(100), 1.4 to 1.6 for rough Rh(111), 1.6 to 2.4 for rough Mo(100), 0.8 to 0.9 for flat Cu(111), 1.2 to 1.3 for flat Rh(111), and 1.6 to 1.9 for flat Mo(100). On flat Cu(100) they gave a rise of 2 to 4%, where this model gives under 0.5%."], "members": [{"member": "Rh(111)", "note": "It has one in each 100 Å².", "r²SCAN": 14.5, "PBEsol": 13.8, "LAK": 15.9}, {"member": "Rh(100)", "note": "It has one in each 116 Å².", "r²SCAN": 13.6, "PBEsol": 14.4, "LAK": 12.7}], "agreement": {"margin": 1.5, "all methods": {"on_each_member's_sign": {"agree": 2, "disagree": 0}, "on_each_pair's_order": {"agree": 0, "disagree": 0, "too_close_to_tell": 1}}, "PBEsol against r²SCAN": {"on_each_member's_sign": {"agree": 2, "disagree": 0}, "on_each_pair's_order": {"agree": 0, "disagree": 0, "too_close_to_tell": 1}, "mean_difference": 0.05, "mean_absolute_difference_as_percent_of_the_mean_size": 5.3, "mean_absolute_difference_in_changes_between_members_as_percent_of_their_mean_size": null}, "LAK against r²SCAN": {"on_each_member's_sign": {"agree": 2, "disagree": 0}, "on_each_pair's_order": {"agree": 0, "disagree": 0, "too_close_to_tell": 1}, "mean_difference": 0.25, "mean_absolute_difference_as_percent_of_the_mean_size": 8.2, "mean_absolute_difference_in_changes_between_members_as_percent_of_their_mean_size": null}}}, {"quantity": "the rise in resistivity times thickness for one defect on each nm², in µΩ cm nm", "methods_and_checks": ["Plane-wave PAW DFT in the DFT code gave the probabilities with which the face reflects each Bloch state at the Fermi level of a half-infinite crystal into each other one. Boltzmann's equation then gave what that costs a current along the face, with the crystal's own band velocities and one mean free path for all states. Nothing is fitted. Structures were relaxed in r²SCAN (with rVV10 under a sheet), in cells about 1 nm wide, but for steps and ordered layers. A learned potential first relaxed any defects and roughness, and annealed or melted any cover that was laid at random, which may have ordered. All methods share those structures. Faces and their endings were chosen by their geometry, and not by their energies. drift_lost is 0 for a face that keeps every electron's velocity along it, and 1 for a diffuse one, and it passes 1 where electrons are turned back. One minus it is the specularity that gives a thick film the same resistivity under Fuchs' boundary condition on this crystal's own Fermi surface. That isn't the one that the free-electron formula would fit, nor the share that keeps its wavevector. The added resistivity times the thickness is for one such face on a film that is much thicker than the mean free path, and doesn't depend on that path. Both are means over the current's directions in the face, unless one is named. A point defect's cross-section is the rise in drift_lost over the flat bare face's, times the area for each defect. The atoms are frozen. Left out are roughness on scales beyond the cell, any conduction by surface states or by a covering layer itself, collisions while an electron lingers at the face, and a thin film's own quantised bands. This method missed its lab check. The main method differed from 14 measured rises in resistivity of thin single-crystal films, of 6 elemental metals, by a factor of 1.8 on average (all too low), with a guessed roughness or cover and the other face diffuse. In the one magnet it was over fourfold too low. It differed from 12 measured effects of covering or roughening a face by a factor of 2.0 on average, and on differences between one metal's covers did hardly better than predicting none. Nearly all of those measurements are from one laboratory. No compound has a firm check. Earlier calculations of scattering at faces missed too. For adsorbates in eight small cells, a cutoff of 570 eV, a thicker slab and a denser self-consistent mesh each moved drift_lost by at most 1.5%, four times the summed k-points by at most 3% (but one bare face's by 7%), and a deeper and finer relaxation by at most 6%. Cells 1.5 times as wide moved it by at most 3% for four rough faces and by +13% for an oxidised one, and raised four lone adsorbates' cross-sections by 0 to 23%. A smearing of 0.2 eV can itself change a face's reflections. Quantum wave packets, in tight-binding models fitted to DFT, were run on wide unrelaxed films 4 to 10 nm thick, with a lifetime of 15 fs. Their rise over the bulk's resistivity was the following multiple of this model's for the same finite film: 1.07 to 1.4 for rough Cu(111) and Cu(100), 1.4 to 1.6 for rough Rh(111), 1.6 to 2.4 for rough Mo(100), 0.8 to 0.9 for flat Cu(111), 1.2 to 1.3 for flat Rh(111), and 1.6 to 1.9 for flat Mo(100). On flat Cu(100) they gave a rise of 2 to 4%, where this model gives under 0.5%."], "members": [{"member": "Rh(111)", "note": "It has one in each 100 Å².", "r²SCAN": 0.75, "PBEsol": 0.72, "LAK": 0.82}, {"member": "Rh(100)", "note": "It has one in each 116 Å².", "r²SCAN": 0.91, "PBEsol": 0.96, "LAK": 0.84}], "agreement": {"margin": 0.2, "all methods": {"on_each_member's_sign": {"agree": 2, "disagree": 0}, "on_each_pair's_order": {"agree": 0, "disagree": 0, "too_close_to_tell": 1}}, "PBEsol against r²SCAN": {"on_each_member's_sign": {"agree": 2, "disagree": 0}, "on_each_pair's_order": {"agree": 0, "disagree": 0, "too_close_to_tell": 1}, "mean_difference": 0.01, "mean_absolute_difference_as_percent_of_the_mean_size": 4.8, "mean_absolute_difference_in_changes_between_members_as_percent_of_their_mean_size": null}, "LAK against r²SCAN": {"on_each_member's_sign": {"agree": 2, "disagree": 0}, "on_each_pair's_order": {"agree": 0, "disagree": 0, "too_close_to_tell": 1}, "mean_difference": 0.0, "mean_absolute_difference_as_percent_of_the_mean_size": 8.4, "mean_absolute_difference_in_changes_between_members_as_percent_of_their_mean_size": null}}}]}